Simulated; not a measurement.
{"material": "amorphous Hf₄₀Zr₃₆Al₂₄ oxynitride with 8% N", "family": "amorphous high-κ oxides", "design": {"base": "Hf", "second": "Al", "second_percent": 24, "third": "Zr", "third_percent": 36, "fourth": null, "fourth_percent": 0, "nitrogen": 8}, "nominal_atomic_percent": {"Al": 8.55, "Hf": 14.25, "N": 5.15, "O": 59.23, "Zr": 12.82}, "method": "One cell of this glass, which learned potentials quenched from the melt and DFT then relaxed. One cell's values scatter about the glass's. Springs kept the hot anions from pairing. So fast a quench leaves more disorder than a real glass has, and the composition may really crystallise or unmix. VASP then calculated the cells in r²SCAN+rVV10 at one k-point, without spin. A cell counts as relaxed if no force is over 0.15 eV/Å. A learned potential proposes how the ions follow a strain or a field, and directions in which it slides are pinned. That can leave one cell's modulus a fifth too high. The moduli are Voigt's averages, an upper bound. Neighbours are counted within 1.32 times the cation's usual distance to its three nearest anions, and their means are over the cations. The mean bond length averages each kind of bond's median. The formation energy is from the elements' crystals and molecules, whose runs had their own cutoff and k-meshes, with no correction. The electrons' responses are plain r²SCAN's. The spectrum is of independent electrons on a finer mesh, with the empty bands raised by HSE06's shift. Tauc's line is fitted where α is 30,000 to 200,000 per cm, and no gap is given where it ends well below the cells' lowest transitions. The index is at 633 nm, from ε∞ in a finite field, with that spectrum's dispersion.", "check_against_measurements": {"summary": "Against measurements on dense films and bulk glasses of oxides and oxynitrides, this method's mean error, and its root-mean-square error in a change, were: density 1% low and 5% (45 cases); Young's modulus 18% low and 21% (29 cases); index 1% high and 3% (34 cases); dielectric constant κ 3% low and 37% (76 cases); Tauc gap 13% low and 23% (31 cases, and 1 with no value). Over amorphous materials of all sorts, they were 1% high and 2% for 50 bond lengths, and 1% high and 13% for 53 coordination numbers. No formation energy or thermal conductivity was compared.", "properties": {"density": {"bar": "met", "least_change_taken_as_resolved": "12%"}, "Young's modulus": {"bar": "missed, with an error in a change of 21% (23% among films), against a bar of 11% and 64% for predicting no change", "least_change_taken_as_resolved": "26%"}, "refractive index": {"bar": "missed, with an error in a change of 4.1% among films, against a bar of 3.5% and 19% for predicting no change", "least_change_taken_as_resolved": "7%"}, "dielectric constant κ": {"bar": "missed, with an error in a change of 37% (45% among films), against a bar of 15% and 90% for predicting no change", "least_change_taken_as_resolved": "57%"}, "Tauc gap": {"bar": "missed, with an error in a change of 23%, against a bar of 9% and 39% for predicting no change", "least_change_taken_as_resolved": "26%"}, "mean bond length": {"bar": "missed, with an error in a change of 2.7% among films, against a bar of 2% and 22% for predicting no change", "least_change_taken_as_resolved": "4%"}, "mean coordination number": {"bar": "missed, with an error in a change of 13% (15% among films), against a bar of 10% and 69% for predicting no change", "least_change_taken_as_resolved": "17%"}}}, "known_limit": "In the comparison with measurements, five of nine films with much La or Zr had a calculated κ of 1.6 to 1.8 times the measured one, though two of LaLuO₃ had a third too little. So a rise in κ that comes from adding either may not be real.", "atoms_in_the_cell": {"Al": 9, "Hf": 14, "N": 5, "O": 60, "Zr": 13}, "density_g_per_cm3": 6.926, "youngs_modulus_gpa": 158.495, "mean_coordination": 6.111, "mean_bond_length_angstrom": 2.077, "formation_energy_ev_per_atom": -3.418, "bulk_modulus_gpa": 149.202, "shear_modulus_gpa": 59.902, "failures": [], "structure_from_the_learned_potential": {"cubic_cell_side_angstrom": 10.61, "positions_angstrom": {"Al": [[10.112, 10.547, 9.667], [10.382, 1.655, 1.097], [7.266, 2.082, 8.739], [2.583, 4.918, 4.125], [8.633, 10.542, 7.205], [5.272, 6.76, 3.53], [1.252, 8.09, 0.349], [5.344, 3.192, 2.615], [8.703, 8.166, 9.899]], "Hf": [[10.462, 6.873, 6.431], [2.163, 4.812, 7.466], [9.819, 3.027, 6.748], [10.47, 5.744, 9.57], [5.029, 4.008, 10.145], [6.905, 7.835, 6.017], [3.258, 2.425, 4.991], [2.866, 8.127, 8.264], [2.117, 4.467, 0.83], [7.76, 4.896, 1.184], [1.424, 10.482, 6.831], [10.38, 7.205, 2.669], [7.351, 8.1, 2.034], [5.059, 10.157, 3.212]], "N": [[7.46, 3.952, 6.335], [5.146, 2.429, 5.973], [6.33, 3.401, 1.048], [6.779, 6.079, 2.613], [8.986, 8.626, 3.13]], "O": [[2.777, 7.675, 10.287], [0.97, 2.967, 1.454], [2.863, 1.241, 6.567], [5.926, 5.916, 5.088], [10.323, 0.263, 7.879], [0.847, 0.969, 10.374], [1.238, 6.568, 8.261], [4.002, 4.544, 8.309], [2.164, 10.022, 8.763], [6.055, 8.304, 4.196], [4.732, 8.427, 9.165], [5.482, 1.444, 2.492], [8.601, 6.63, 5.585], [1.327, 5.705, 5.72], [3.277, 9.071, 3.764], [1.357, 4.395, 9.591], [9.039, 7.003, 8.586], [6.929, 8.387, 10.502], [6.336, 3.577, 8.628], [4.568, 0.533, 8.802], [0.109, 0.794, 2.674], [8.069, 1.033, 3.509], [1.116, 8.633, 1.985], [3.83, 3.792, 3.232], [8.827, 7.131, 0.845], [3.151, 10.522, 1.209], [6.741, 1.099, 10.113], [3.429, 6.83, 6.842], [8.999, 1.225, 5.914], [10.473, 8.811, 10.094], [3.356, 9.395, 6.486], [3.396, 2.83, 0.041], [8.563, 9.247, 5.974], [6.485, 6.339, 7.478], [6.322, 5.714, 10.28], [1.098, 8.46, 6.808], [5.032, 7.948, 1.96], [8.881, 2.618, 8.45], [9.895, 5.016, 7.468], [3.363, 0.922, 3.71], [6.994, 0.856, 7.477], [6.054, 9.198, 7.2], [3.539, 6.445, 3.958], [3.908, 5.393, 0.59], [0.85, 10.374, 4.87], [3.397, 4.388, 5.752], [6.657, 10.021, 1.924], [9.416, 3.624, 4.778], [9.327, 5.354, 2.832], [8.391, 9.695, 8.868], [8.84, 4.716, 10.06], [5.873, 0.172, 4.936], [9.105, 0.603, 0.419], [0.54, 7.563, 4.48], [1.405, 5.234, 2.75], [1.531, 3.273, 4.35], [6.716, 3.441, 3.745], [9.032, 2.906, 1.702], [0.723, 6.372, 0.663], [1.135, 3.116, 7.122]], "Zr": [[10.58, 3.69, 3.13], [5.326, 4.485, 6.621], [7.799, 5.072, 4.443], [9.418, 10.326, 4.167], [4.806, 0.374, 6.719], [7.851, 5.097, 8.174], [6.26, 9.864, 9.167], [1.9, 10.384, 2.903], [2.897, 0.845, 10.136], [7.081, 2.014, 5.181], [2.581, 7.799, 5.186], [7.378, 1.411, 1.496], [4.885, 7.195, 0.14]]}}, "structure_relaxed_by_dft": {"cubic_cell_side_angstrom": 10.593, "positions_angstrom": {"Al": [[10.099, 10.515, 9.652], [10.353, 1.651, 1.081], [7.269, 2.083, 8.723], [2.563, 4.92, 4.124], [8.621, 10.517, 7.196], [5.255, 6.754, 3.519], [1.259, 8.076, 0.352], [5.316, 3.19, 2.618], [8.692, 8.147, 9.879]], "Hf": [[10.438, 6.88, 6.428], [2.163, 4.815, 7.455], [9.801, 3.022, 6.73], [10.462, 5.728, 9.551], [5.022, 3.999, 10.127], [6.885, 7.815, 6.007], [3.211, 2.426, 5.016], [2.86, 8.113, 8.248], [2.124, 4.474, 0.843], [7.745, 4.879, 1.173], [1.421, 10.467, 6.825], [10.372, 7.174, 2.654], [7.347, 8.09, 2.026], [5.045, 10.138, 3.214]], "N": [[7.466, 3.934, 6.337], [5.129, 2.427, 5.96], [6.305, 3.392, 1.053], [6.771, 6.078, 2.608], [8.974, 8.608, 3.122]], "O": [[2.773, 7.651, 10.265], [0.931, 2.99, 1.41], [2.875, 1.226, 6.581], [5.915, 5.921, 5.084], [10.309, 0.265, 7.869], [0.846, 0.96, 10.359], [1.217, 6.571, 8.231], [3.997, 4.529, 8.296], [2.155, 10.0, 8.749], [6.029, 8.297, 4.197], [4.724, 8.43, 9.157], [5.477, 1.447, 2.525], [8.571, 6.598, 5.612], [1.334, 5.712, 5.702], [3.263, 9.061, 3.751], [1.388, 4.409, 9.557], [9.032, 6.99, 8.558], [6.928, 8.358, 10.477], [6.336, 3.568, 8.618], [4.565, 0.531, 8.799], [0.113, 0.83, 2.676], [8.054, 1.016, 3.498], [1.111, 8.624, 1.985], [3.793, 3.796, 3.203], [8.826, 7.12, 0.848], [3.166, 10.514, 1.211], [6.735, 1.106, 10.09], [3.431, 6.803, 6.84], [8.986, 1.206, 5.901], [10.465, 8.778, 10.07], [3.357, 9.372, 6.473], [3.392, 2.83, 0.057], [8.571, 9.204, 5.984], [6.453, 6.336, 7.477], [6.323, 5.694, 10.257], [1.112, 8.451, 6.788], [5.016, 7.94, 1.96], [8.892, 2.593, 8.44], [9.897, 4.999, 7.457], [3.354, 0.924, 3.729], [6.991, 0.856, 7.467], [6.062, 9.183, 7.195], [3.53, 6.44, 3.949], [3.908, 5.394, 0.583], [0.854, 10.369, 4.864], [3.393, 4.384, 5.733], [6.622, 10.0, 1.902], [9.375, 3.586, 4.759], [9.302, 5.331, 2.816], [8.387, 9.676, 8.856], [8.826, 4.706, 10.033], [5.882, 0.167, 4.938], [9.093, 0.569, 0.427], [0.517, 7.565, 4.476], [1.387, 5.237, 2.753], [1.506, 3.278, 4.332], [6.693, 3.454, 3.74], [8.993, 2.89, 1.681], [0.731, 6.355, 0.668], [1.153, 3.107, 7.066]], "Zr": [[10.546, 3.667, 3.119], [5.315, 4.484, 6.618], [7.789, 5.069, 4.43], [9.406, 10.303, 4.171], [4.808, 0.376, 6.713], [7.842, 5.108, 8.153], [6.253, 9.846, 9.161], [1.897, 10.382, 2.893], [2.9, 0.853, 10.117], [7.071, 2.004, 5.156], [2.567, 7.789, 5.174], [7.351, 1.402, 1.49], [4.886, 7.184, 0.141]]}}, "run_times": ["melt and quench on the learned potential PET-MAD-S 1.6 (with VASP's single points, to correct its pressure), 6 runs (101 to 104 atoms): 4,802 to 6,524 s each on 4 vCPUs (Intel Xeon).", "r²SCAN+rVV10 relaxation in VASP, 6 runs (101 to 104 atoms): 328 to 725 s each on 16 vCPUs (AMD EPYC, Intel Xeon).", "r²SCAN response to a field in VASP, 4 runs (101 atoms): 1,396 to 2,074 s each on 16 vCPUs (AMD EPYC, Intel Xeon).", "r²SCAN+rVV10 force constants in VASP, 4 runs (101 atoms): 664 to 1,002 s each on 16 vCPUs (AMD EPYC, Intel Xeon).", "r²SCAN+rVV10 elastic constants in VASP, 6 runs (101 to 104 atoms): 1,076 to 1,595 s each on 16 vCPUs (AMD EPYC, Intel Xeon).", "HSE06 levels in VASP, 4 runs (101 atoms): 235 to 324 s each on 16 vCPUs (AMD EPYC).", "r²SCAN optical spectrum in VASP, 4 runs (101 atoms): 491 to 1,123 s each on 16 vCPUs (AMD EPYC, Intel Xeon)."]}